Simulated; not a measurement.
{"material": "amorphous SiO₂/largely crystalline HfO₂ with an oxide layer of 75% La and 25% Zr", "family": "dipole layers between amorphous silica and largely crystalline hafnia", "design": {"dopant": "La", "codopant": "Zr", "share": 25}, "added_cations_1e14_per_cm2": {"La": 5.44, "Zr": 1.81}, "method": "Learned potentials made this structure. NEP89 quenched the two films, and PET-MAD relaxed them, and then, with every mass set to 25 u, melted the middle of the stack at 5000 K, held it at 3200 K for 4.5 ps, cooled it to 1400 K in 9 ps and then to 100 K, and relaxed it. r²SCAN at 500 eV (PAW, Γ point, dipole correction) then relaxed it for up to 12 steps, towards 0.12 eV/Å. Atoms tagged 0 stayed where the potentials put them, and those tagged 2 moved as one body. The undoped stacks' and crystalline oxides' values were calculated beforehand in the DFT code, with the same PAW files. A threshold shift is the vacuum step of a blank, which is the same stack with a layer of HfO₂, less this stack's.", "check_against_measurements": "This method missed its check: for six elements, differences between mean shifts were 0.32 V off, where 0.25 was allowed and predicting no change gives 0.44. That supports a large change's direction, and not its size. The other quantities are unchecked. No measured shift was compared for Zr.", "limits": "There is no silicon channel, gate metal or fixed charge, and the layer was put at the interface by hand. The potentials have no explicit long-range electrostatics. PET-MAD's energies favour large dipoles more than r²SCAN's do, so it probably exaggerates differences between layers. The slab's free faces can set its gap. The melt's height is fixed by an assumed volume for each oxide, which the added thickness mostly repeats.", "note": "This is one small glass. Its step scatters from glass to glass by 0.6 to 1.2 V, depending on the layer, so only the mean of many is a prediction. A state's shares are as the DFT code divides it among the atoms, and another division would give other shares.", "zero_of_the_shifts": "The blank only adds HfO₂ to HfO₂, which should shift nothing, yet its vacuum step lies 0.26 ± 0.05 V from that of the stack with no layer, for an unknown cause. So the zero of these shifts is unsure by about that much, and those from the blank were mostly more negative than the measured ones.", "threshold_shift_of_all_cells_V": {"mean": -0.582, "standard_error": 0.071, "cells": 128, "mean_from_the_stack_with_no_layer": -0.317}, "r2SCAN": {"vacuum_step_hafnia_less_silica_eV": -0.986, "slab_gap_eV": 4.183, "highest_filled_state_shares": {"O": 0.94, "Si": 0.01, "Hf": 0.01, "La": 0.03, "Zr": 0.01}, "lowest_empty_state_shares": {"O": 0.26, "Si": 0.03, "Hf": 0.08, "La": 0.63, "Zr": 0.0}, "threshold_shift_V": -1.4, "largest_force_left_eV_per_angstrom": 0.643, "dopants": {"La": {"effective_coordination_number": 4.89, "oxygen_bond_angstrom": 2.409, "share_of_its_oxygens_on_Si": 0.54, "share_of_its_oxygens_on_Hf": 0.29}, "Zr": {"effective_coordination_number": 5.26, "oxygen_bond_angstrom": 2.085, "share_of_its_oxygens_on_Si": 0.18, "share_of_its_oxygens_on_Hf": 0.55}}, "Si_O_Si_bridges": 42, "oxygens_on_one_Si": 12, "O_O_bonds": 0}, "structure_from_the_learned_potentials": {"cell_angstrom": [10.5, 10.5, 30.0], "elements": "O Si Si Si O O O Si O O O Si Si O Si O Si Si Si O Si O O Si O O O Si Si O O O O O Si O O Si O O Si O O O O Si O O Si O O O O Si O Si O O O Si Si O O Si O O O O O O O O Hf O O Hf O O O O Hf O O Hf Hf O Hf O O O Hf O Hf O O O O O Hf O Hf O O O Hf O O Hf O O Hf Hf O O Hf O O O O Hf Hf O O O O Hf O Hf O O Hf O O O Hf O O O Hf O Hf O O Hf O O O La O O La O La O O O La La Zr La O O O Zr O", "tags": "111000111110010001101110010110011100010110000011001010110000011100100001212122111212211222111112212121112212111121222211221111222212112222221121111111111111111111111", "positions_angstrom": [[2.874, 9.977, 15.821], [4.879, 4.458, 11.546], [6.837, 6.857, 9.302], [1.159, 3.825, 6.242], [6.919, 7.622, 6.258], [6.469, 1.469, 6.479], [9.9, 4.275, 10.203], [8.113, 4.271, 10.783], [4.503, 0.136, 11.282], [7.176, 0.157, 11.267], [2.287, 3.842, 14.39], [8.874, 3.632, 6.568], [10.361, 4.846, 8.743], [4.483, 2.998, 15.451], [3.841, 4.795, 6.046], [1.033, 4.197, 7.829], [7.846, 0.888, 7.157], [8.145, 1.054, 10.269], [3.378, 9.784, 10.471], [4.77, 3.497, 5.647], [4.907, 7.547, 11.604], [9.781, 0.694, 10.479], [1.804, 10.204, 10.69], [8.081, 8.376, 7.142], [1.217, 0.791, 8.479], [6.431, 4.364, 11.344], [1.856, 8.238, 7.66], [5.848, 10.282, 12.19], [0.522, 10.46, 9.685], [8.982, 2.022, 6.861], [10.392, 9.069, 9.111], [4.086, 4.048, 10.154], [6.112, 7.41, 10.605], [5.538, 8.669, 12.636], [2.26, 1.358, 7.376], [3.602, 4.779, 7.645], [3.718, 9.927, 8.869], [9.099, 5.094, 13.732], [2.317, 4.683, 5.454], [7.974, 2.634, 10.473], [3.619, 2.924, 14.094], [7.567, 8.204, 8.701], [1.594, 2.268, 6.227], [10.159, 4.002, 5.616], [4.715, 6.122, 5.724], [6.066, 3.047, 6.53], [4.445, 6.032, 12.091], [2.197, 9.345, 13.39], [0.318, 7.854, 8.135], [0.245, 6.421, 8.909], [0.679, 0.767, 14.566], [8.157, 9.908, 6.6], [3.1, 1.364, 13.906], [4.162, 3.597, 8.587], [8.635, 4.309, 12.383], [2.657, 8.514, 16.673], [7.372, 3.883, 6.006], [3.384, 2.216, 8.188], [7.768, 0.681, 8.742], [3.17, 9.232, 7.493], [5.41, 7.195, 6.734], [2.863, 7.186, 15.719], [7.795, 5.652, 9.807], [2.156, 0.061, 14.403], [5.585, 6.609, 8.249], [2.811, 0.039, 6.6], [4.288, 3.472, 12.717], [9.612, 7.793, 7.014], [8.996, 4.578, 7.89], [4.389, 8.449, 6.802], [5.712, 3.369, 8.102], [3.706, 8.395, 17.914], [4.212, 0.086, 24.118], [0.764, 5.433, 17.152], [5.685, 0.087, 22.733], [3.188, 0.154, 20.379], [2.92, 8.844, 24.49], [8.205, 7.086, 22.538], [6.993, 0.171, 18.927], [7.078, 8.847, 20.838], [0.487, 1.829, 19.048], [8.208, 3.586, 22.54], [4.298, 5.567, 20.103], [4.213, 3.587, 24.12], [6.797, 5.34, 23.024], [4.358, 8.864, 20.398], [0.516, 5.375, 19.24], [5.68, 7.088, 22.73], [0.114, 1.836, 24.541], [0.113, 8.838, 24.543], [5.783, 1.863, 19.368], [9.529, 5.411, 20.663], [8.459, 3.626, 20.448], [7.081, 1.885, 20.919], [1.84, 5.223, 20.908], [2.959, 0.088, 22.532], [5.36, 8.836, 24.546], [1.838, 8.919, 20.897], [9.464, 3.586, 24.121], [1.751, 7.047, 19.169], [1.546, 5.341, 23.019], [1.829, 1.927, 20.817], [9.757, 3.693, 18.832], [8.548, 8.367, 16.539], [1.55, 1.839, 23.017], [0.429, 7.09, 22.728], [6.674, 7.172, 18.834], [6.8, 1.837, 23.026], [4.51, 0.416, 18.694], [8.338, 5.411, 16.89], [5.608, 9.074, 18.684], [8.276, 7.149, 20.34], [5.684, 3.588, 22.734], [4.584, 3.461, 18.782], [1.549, 8.839, 23.016], [0.434, 0.088, 22.727], [0.111, 5.338, 24.543], [5.358, 5.338, 24.546], [7.027, 5.292, 20.764], [3.16, 3.589, 20.397], [9.462, 7.088, 24.12], [8.211, 0.081, 22.54], [9.297, 3.769, 14.807], [9.562, 1.799, 20.5], [0.189, 5.308, 13.378], [8.412, 0.006, 20.393], [2.957, 3.589, 22.536], [9.467, 0.085, 24.12], [8.171, 5.34, 24.494], [8.174, 1.839, 24.495], [0.58, 8.836, 19.231], [2.917, 5.343, 24.49], [1.735, 0.15, 18.984], [7.724, 1.761, 16.368], [6.798, 8.837, 23.024], [2.953, 7.097, 22.534], [0.432, 3.59, 22.728], [2.921, 1.84, 24.489], [4.21, 7.089, 24.119], [5.361, 1.837, 24.546], [3.193, 7.213, 20.488], [9.576, 8.797, 20.635], [8.171, 8.837, 24.496], [5.894, 5.179, 18.901], [10.412, 2.056, 17.068], [3.543, 8.212, 10.972], [9.75, 7.115, 18.753], [0.433, 2.922, 13.341], [4.359, 1.867, 20.793], [0.172, 7.694, 14.844], [9.516, 10.487, 16.285], [8.228, 6.261, 14.346], [6.684, 7.063, 15.955], [1.038, 8.62, 17.165], [5.169, 5.601, 17.102], [5.991, 0.522, 13.602], [5.566, 0.796, 15.746], [1.78, 7.122, 13.569], [9.936, 6.905, 16.479], [3.033, 4.714, 16.73], [7.17, 3.469, 18.766], [9.756, 10.458, 18.698], [1.868, 3.61, 18.818], [8.816, 3.403, 16.869], [5.939, 9.225, 16.695]]}, "structure_after_r2SCAN": {"cell_angstrom": [10.5, 10.5, 30.0], "elements": "O Si Si Si O O O Si O O O Si Si O Si O Si Si Si O Si O O Si O O O Si Si O O O O O Si O O Si O O Si O O O O Si O O Si O O O O Si O Si O O O Si Si O O Si O O O O O O O O Hf O O Hf O O O O Hf O O Hf Hf O Hf O O O Hf O Hf O O O O O Hf O Hf O O O Hf O O Hf O O Hf Hf O O Hf O O O O Hf Hf O O O O Hf O Hf O O Hf O O O Hf O O O Hf O Hf O O Hf O O O La O O La O La O O O La La Zr La O O O Zr O", "tags": "111000111110010001101110010110011100010110000011001010110000011100100001212122111212211222111112212121112212111121222211221111222212112222221121111111111111111111111", "positions_angstrom": [[2.593, 10.877, 15.535], [4.721, 4.611, 11.441], [6.815, 6.902, 9.296], [1.159, 3.825, 6.242], [6.919, 7.622, 6.258], [6.469, 1.469, 6.479], [10.088, 4.231, 10.216], [7.816, 4.326, 10.696], [4.468, 0.28, 11.224], [7.154, 0.278, 11.262], [2.032, 4.746, 13.641], [8.874, 3.632, 6.568], [10.361, 4.846, 8.743], [3.783, 3.751, 15.324], [3.841, 4.795, 6.046], [1.033, 4.197, 7.829], [7.846, 0.888, 7.157], [8.14, 1.112, 10.245], [3.349, 9.886, 10.454], [4.77, 3.497, 5.647], [4.905, 7.672, 11.573], [9.756, 0.741, 10.431], [1.766, 10.206, 10.637], [8.081, 8.376, 7.142], [1.217, 0.791, 8.479], [6.204, 4.373, 11.018], [1.856, 8.238, 7.66], [5.797, 10.45, 12.15], [0.486, 10.479, 9.664], [8.982, 2.022, 6.861], [10.392, 9.069, 9.111], [3.884, 4.092, 10.121], [6.113, 7.515, 10.582], [5.494, 8.824, 12.604], [2.26, 1.358, 7.376], [3.602, 4.779, 7.645], [3.718, 9.927, 8.869], [8.758, 5.88, 13.218], [2.317, 4.683, 5.454], [7.978, 2.716, 10.399], [3.192, 3.633, 13.841], [7.567, 8.204, 8.701], [1.594, 2.268, 6.227], [10.159, 4.002, 5.616], [4.715, 6.122, 5.724], [6.066, 3.047, 6.53], [4.407, 6.17, 11.96], [1.9, 10.04, 13.201], [0.318, 7.854, 8.135], [0.245, 6.421, 8.909], [0.298, 1.505, 14.178], [8.157, 9.908, 6.6], [2.714, 2.092, 13.582], [4.162, 3.597, 8.587], [8.373, 4.56, 12.201], [2.323, 9.417, 16.329], [7.372, 3.883, 6.006], [3.384, 2.216, 8.188], [7.768, 0.681, 8.742], [3.17, 9.232, 7.493], [5.41, 7.195, 6.734], [2.549, 8.107, 15.376], [7.794, 5.685, 9.736], [1.78, 0.823, 14.121], [5.585, 6.609, 8.249], [2.811, 0.039, 6.6], [4.348, 3.746, 12.724], [9.612, 7.793, 7.014], [8.996, 4.578, 7.89], [4.389, 8.449, 6.802], [5.712, 3.369, 8.102], [3.267, 9.328, 17.684], [3.896, 1.241, 23.571], [0.484, 6.508, 16.746], [5.368, 1.242, 22.186], [2.852, 1.297, 19.828], [2.604, 9.998, 23.943], [7.889, 8.24, 21.992], [6.678, 1.315, 18.374], [6.727, 10.014, 20.251], [0.154, 2.943, 18.516], [7.892, 4.741, 21.993], [3.934, 6.732, 19.51], [3.896, 4.741, 23.574], [6.48, 6.494, 22.478], [4.056, 10.049, 19.973], [0.189, 6.45, 18.789], [5.364, 8.242, 22.184], [-0.203, 2.991, 23.994], [-0.203, 9.992, 23.996], [5.442, 3.006, 18.82], [9.189, 6.521, 20.181], [8.104, 4.756, 19.908], [6.747, 3.028, 20.365], [1.524, 6.308, 20.384], [2.643, 1.242, 21.985], [5.044, 9.99, 23.999], [1.524, 10.108, 20.35], [9.148, 4.741, 23.574], [1.269, 8.178, 18.776], [1.23, 6.496, 22.472], [1.51, 3.047, 20.289], [9.408, 4.82, 18.317], [8.227, 9.418, 15.82], [1.234, 2.993, 22.471], [0.112, 8.245, 22.181], [6.381, 8.266, 18.386], [6.484, 2.991, 22.479], [4.205, 1.504, 18.165], [8.052, 6.552, 16.302], [5.379, 10.157, 18.356], [7.961, 8.255, 19.831], [5.368, 4.742, 22.187], [4.239, 4.609, 18.277], [1.232, 9.994, 22.47], [0.117, 1.243, 22.18], [-0.205, 6.493, 23.997], [5.042, 6.493, 24.0], [6.687, 6.406, 20.247], [2.838, 4.721, 19.878], [9.146, 8.242, 23.574], [7.894, 1.235, 21.993], [9.245, 4.852, 14.454], [9.235, 2.932, 19.97], [-0.281, 6.188, 12.536], [8.1, 1.162, 19.853], [2.641, 4.744, 21.99], [9.151, 1.239, 23.573], [7.855, 6.494, 23.947], [7.857, 2.994, 23.948], [0.215, 9.979, 18.737], [2.601, 6.498, 23.943], [1.395, 1.278, 18.423], [7.34, 2.89, 15.834], [6.482, 9.992, 22.477], [2.637, 8.251, 21.988], [0.116, 4.744, 22.181], [2.605, 2.995, 23.942], [3.893, 8.244, 23.572], [5.045, 2.991, 24.0], [2.868, 8.406, 19.862], [9.238, 9.948, 20.155], [7.855, 9.991, 23.95], [5.568, 6.329, 18.355], [10.039, 3.135, 16.582], [3.519, 8.341, 11.007], [9.345, 8.243, 18.286], [0.154, 3.813, 12.535], [4.041, 2.998, 20.255], [-0.26, 8.219, 14.307], [9.035, 11.598, 15.769], [7.56, 6.883, 13.471], [6.39, 8.123, 15.237], [0.678, 9.584, 16.678], [4.927, 6.664, 16.523], [5.916, 0.682, 13.549], [5.144, 1.669, 15.443], [1.428, 7.827, 13.123], [9.619, 7.939, 16.117], [2.754, 5.75, 16.319], [6.824, 4.613, 18.222], [9.4, 11.561, 18.182], [1.529, 4.69, 18.324], [8.488, 4.498, 16.342], [5.535, 10.149, 16.362]]}, "run_times": ["melt and quench of 2 cells with the learned potential PET-MAD, 64 runs (165 atoms): 2,070 to 5,464 s each on 4 vCPUs (AMD EPYC, Intel Xeon).", "r²SCAN relaxation, 128 runs (165 atoms): 116 to 907 s each on 16 vCPUs (AMD EPYC, Intel Xeon).", "HSE06 single point, 4 runs (165 atoms): 551 to 879 s each on 16 vCPUs (AMD EPYC, Intel Xeon)."]}